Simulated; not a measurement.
{"formula": "Fe2HfSnO6", "space_group": "P1", "property": "band gap", "method": {"name": "HSE06, without phonons or spin–orbit coupling, but for the values that name the coupling", "program": "dft", "known_error": "In our tests on 44 magnetic insulators of 3d metals, HSE06 missed the measured gap, mostly an edge of absorption, by 0.7 eV on average, and was usually too wide."}, "notes": ["The least direct gap is taken within one spin.", "HSE06's band edges were sought on its k-mesh, at points where the ground state's bands lie at or near their edges, and where its own levels pointed to a narrower gap. So a place that symmetry doesn't fix is usually taken from those bands, and is only rough.", "Excitations within a partly filled d shell can absorb light far below this gap.", "That is with the moments along c, and is only an estimate, since a magnet's band edges may be other states in the two methods.", "Coordinates of k are in the reciprocal axes of the conventional cell.", "The remaining notes are on the crystal's structure and ground state.", "r²SCAN+U can choose the wrong magnetic order, or give one to a crystal that really has none."], "caution": "The crystal's structure or ground state is in some doubt; see the notes after the results.", "structure": {"cell": {"a": 5.285, "b": 5.34, "c": 5.64, "alpha": 61.88, "beta": 62.25, "gamma": 60.59}, "sites": [["Fe", "1a", 0, 0, 0], ["Fe", "1a", 0.4991, 0.5002, 0.5089], ["Hf", "1a", 0.2154, 0.2005, 0.3702], ["Sn", "1a", 0.7098, 0.7017, 0.8765], ["O", "1a", 0.0895, 0.8137, 0.6639], ["O", "1a", 0.3274, 0.5838, 0.1792], ["O", "1a", 0.4103, 0.0816, 0.6842], ["O", "1a", 0.6028, 0.9247, 0.1608], ["O", "1a", 0.8142, 0.4233, 0.6647], ["O", "1a", 0.9273, 0.3187, 0.1628]], "relaxed_in": "r²SCAN+U (U = 2.5 eV on Fe)", "starting_structure": "a calculated one from the Alexandria database"}, "values": {"band_gap_eV": 2.58, "gap_type": "indirect", "valence_top_at": "near k = (0.34, −0.21, 0.11)", "conduction_bottom_at": "Γ", "least_direct_gap_eV": 2.68, "least_direct_gap_at": "Γ", "band_gap_with_spin_orbit_eV": 2.58, "sizes_of_the_largest_moments_within_atomic_spheres_μB": {"Fe": 3.41}}, "ground_state": {"method": "r²SCAN+U", "program": "dft", "energy_above_hull_meV_per_atom": 35, "band_gap_eV": 2.05, "band_gap_with_spin_orbit_eV": 2.05, "magnetic_order": "ferrimagnetic"}, "notes_on_the_results": {"notes": ["Both edges belong to the spin of the negative moments.", "Spin–orbit coupling doesn't change the gap in r²SCAN+U on this structure, and so is taken not to change HSE06's.", "The remaining notes are on the crystal's structure and ground state.", "The lowest calculated mixture of competing phases rests on the fitted energy of Fe, with which that metal's compounds are usually off by 0.1 eV for each of its atoms, and seldom by over 0.3. Alloys and other metal-rich compounds of Fe are left out in r²SCAN+U, and one of them might lower the mixture.", "Its opposed Fe moments are equal, as in an antiferromagnet, and it counts as ferrimagnetic only because no symmetry relates their sites."]}, "run_times": {"this_property": ["HSE06 single point with band energies (10 atoms, 4×4×4 k-mesh, bands at 1 k-point, spin-polarised): 62 s on 16 vCPUs (AMD EPYC)."]}}